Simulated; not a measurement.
{"material": "amorphous Zn₇₁Sn₂₂In₇ oxide", "family": "amorphous oxide semiconductors", "design": {"base": "Zn", "second": "In", "second_percent": 7, "third": "Sn", "third_percent": 22, "fourth": null, "fourth_percent": 0}, "nominal_atomic_percent": {"In": 3.1, "O": 55.65, "Sn": 9.76, "Zn": 31.49}, "method": "One cell of this glass, which learned potentials quenched from the melt and DFT then relaxed. One cell's values scatter about the glass's. Springs kept the hot anions from pairing. So fast a quench leaves more disorder than a real glass has, and the composition may really crystallise or unmix. VASP then calculated the cells in r²SCAN+rVV10 at one k-point, without spin. A cell counts as relaxed if no force is over 0.15 eV/Å. A learned potential proposes how the ions follow a strain or a field, and directions in which it slides are pinned. That can leave one cell's modulus a fifth too high. The moduli are Voigt's averages, an upper bound. Neighbours are counted within 1.32 times the cation's usual distance to its three nearest anions, and their means are over the cations. The mean bond length averages each kind of bond's median. The formation energy is from the elements' crystals and molecules, whose runs had their own cutoff and k-meshes, with no correction. The electrons' responses are plain r²SCAN's. The spectrum is of independent electrons on a finer mesh, with the empty bands raised by HSE06's shift. Tauc's line is fitted where α is 30,000 to 200,000 per cm, and no gap is given where it ends well below the cells' lowest transitions. The index is at 633 nm, from ε∞ in a finite field, with that spectrum's dispersion.", "check_against_measurements": {"summary": "Against measurements on dense films and bulk glasses of oxides and oxynitrides, this method's mean error, and its root-mean-square error in a change, were: density 1% low and 5% (45 cases); Young's modulus 18% low and 21% (29 cases); index 1% high and 3% (34 cases); dielectric constant κ 3% low and 37% (76 cases); Tauc gap 13% low and 23% (31 cases, and 1 with no value). Over amorphous materials of all sorts, they were 1% high and 2% for 50 bond lengths, and 1% high and 13% for 53 coordination numbers. No formation energy or thermal conductivity was compared.", "properties": {"density": {"bar": "met", "least_change_taken_as_resolved": "12%"}, "Young's modulus": {"bar": "missed, with an error in a change of 21% (23% among films), against a bar of 11% and 64% for predicting no change", "least_change_taken_as_resolved": "26%"}, "refractive index": {"bar": "missed, with an error in a change of 4.1% among films, against a bar of 3.5% and 19% for predicting no change", "least_change_taken_as_resolved": "7%"}, "dielectric constant κ": {"bar": "missed, with an error in a change of 37% (45% among films), against a bar of 15% and 90% for predicting no change", "least_change_taken_as_resolved": "57%"}, "mean bond length": {"bar": "missed, with an error in a change of 2.7% among films, against a bar of 2% and 22% for predicting no change", "least_change_taken_as_resolved": "4%"}, "mean coordination number": {"bar": "missed, with an error in a change of 13% (15% among films), against a bar of 10% and 69% for predicting no change", "least_change_taken_as_resolved": "17%"}}}, "atoms_in_the_cell": {"In": 2, "O": 54, "Sn": 10, "Zn": 31}, "density_g_per_cm3": 5.826, "youngs_modulus_gpa": 88.791, "mean_coordination": 4.674, "mean_bond_length_angstrom": 2.025, "formation_energy_ev_per_atom": -1.599, "bulk_modulus_gpa": 88.255, "shear_modulus_gpa": 33.322, "failures": [], "structure_from_the_learned_potential": {"cubic_cell_side_angstrom": 10.725, "positions_angstrom": {"In": [[9.648, 2.693, 10.171], [6.673, 7.13, 5.514]], "O": [[2.888, 10.256, 3.899], [10.511, 8.744, 7.369], [6.069, 3.749, 5.212], [8.11, 5.647, 5.116], [5.569, 2.045, 7.746], [5.348, 9.489, 3.553], [5.771, 8.841, 6.37], [0.98, 0.853, 5.758], [4.495, 3.14, 10.534], [4.247, 5.049, 6.811], [6.486, 3.354, 1.765], [3.411, 0.631, 9.605], [10.666, 8.937, 2.116], [2.184, 2.856, 7.898], [10.633, 6.374, 4.81], [0.251, 7.25, 10.51], [7.541, 7.128, 7.457], [7.211, 1.952, 9.946], [0.569, 1.201, 3.044], [9.305, 3.816, 3.369], [3.251, 1.644, 2.277], [2.403, 9.746, 1.048], [9.365, 2.238, 8.145], [5.604, 0.482, 1.21], [4.861, 8.368, 1.202], [5.047, 6.53, 4.437], [2.822, 8.096, 6.178], [9.111, 6.437, 1.88], [2.524, 7.336, 2.94], [0.24, 4.182, 0.014], [10.265, 9.916, 10.391], [8.048, 9.397, 1.54], [1.135, 1.734, 10.632], [9.142, 1.735, 1.21], [8.35, 4.563, 10.547], [6.424, 4.885, 8.823], [8.174, 8.379, 4.536], [0.184, 3.822, 6.118], [1.964, 6.038, 8.23], [4.794, 7.782, 8.739], [7.933, 7.744, 9.98], [3.334, 2.761, 5.239], [5.873, 10.02, 9.475], [7.896, 0.915, 3.562], [2.091, 9.019, 8.785], [2.721, 6.323, 0.408], [1.135, 4.194, 2.494], [3.474, 10.601, 6.811], [0.68, 0.397, 8.257], [2.31, 5.32, 5.028], [0.667, 9.013, 4.976], [4.14, 4.598, 2.786], [8.015, 10.265, 7.697], [9.881, 5.779, 8.15]], "Sn": [[4.002, 10.428, 2.187], [8.148, 5.959, 9.041], [1.566, 10.544, 10.093], [1.557, 9.813, 6.79], [4.269, 4.579, 4.769], [6.48, 3.722, 10.505], [1.715, 7.229, 4.747], [0.412, 2.132, 7.176], [9.382, 8.05, 0.732], [6.679, 8.784, 8.161]], "Zn": [[6.397, 9.416, 0.569], [4.651, 7.566, 2.925], [0.49, 4.329, 4.273], [2.575, 5.406, 2.109], [7.215, 1.535, 1.839], [7.383, 1.354, 8.041], [9.971, 4.714, 1.627], [9.657, 10.132, 8.585], [3.998, 9.725, 8.569], [4.306, 9.553, 5.292], [4.543, 2.98, 1.874], [3.873, 1.803, 6.834], [1.589, 7.932, 1.218], [0.976, 10.034, 3.342], [1.411, 2.412, 1.709], [5.288, 1.166, 9.984], [9.036, 6.741, 3.708], [9.638, 5.373, 6.309], [1.355, 5.466, 10.001], [9.569, 8.651, 5.738], [3.678, 6.803, 7.5], [5.794, 3.902, 7.208], [2.793, 2.54, 9.716], [7.563, 3.985, 4.117], [0.534, 7.371, 8.527], [2.168, 4.578, 6.924], [7.314, 9.834, 3.525], [9.523, 1.9, 3.319], [2.31, 1.486, 4.237], [4.112, 7.377, 10.455], [9.72, 10.675, 1.456]]}}, "structure_relaxed_by_dft": {"cubic_cell_side_angstrom": 10.708, "positions_angstrom": {"In": [[9.618, 2.677, 10.154], [6.651, 7.111, 5.508]], "O": [[2.889, 10.232, 3.898], [10.493, 8.726, 7.366], [6.053, 3.714, 5.198], [8.072, 5.619, 5.1], [5.552, 2.032, 7.769], [5.351, 9.484, 3.543], [5.768, 8.834, 6.359], [0.977, 0.852, 5.747], [4.487, 3.165, 10.528], [4.253, 5.049, 6.794], [6.486, 3.362, 1.793], [3.404, 0.639, 9.589], [10.65, 8.907, 2.119], [2.172, 2.863, 7.891], [10.605, 6.365, 4.811], [0.246, 7.226, 10.496], [7.547, 7.119, 7.436], [7.215, 1.987, 9.948], [0.566, 1.184, 3.036], [9.29, 3.819, 3.361], [3.235, 1.633, 2.278], [2.395, 9.73, 1.048], [9.331, 2.243, 8.12], [5.585, 0.505, 1.198], [4.847, 8.367, 1.193], [5.036, 6.512, 4.422], [2.81, 8.078, 6.176], [9.075, 6.428, 1.869], [2.517, 7.323, 2.925], [0.234, 4.161, 0.001], [10.251, 9.898, 10.384], [8.038, 9.397, 1.539], [1.122, 1.731, 10.612], [9.129, 1.734, 1.217], [8.339, 4.582, 10.553], [6.429, 4.875, 8.803], [8.155, 8.352, 4.531], [0.172, 3.807, 6.101], [1.97, 6.03, 8.218], [4.815, 7.76, 8.724], [7.919, 7.742, 9.961], [3.329, 2.753, 5.237], [5.871, 10.018, 9.457], [7.886, 0.921, 3.57], [2.096, 8.999, 8.783], [2.728, 6.297, 0.4], [1.131, 4.182, 2.484], [3.467, 10.583, 6.808], [0.674, 0.397, 8.244], [2.302, 5.307, 5.01], [0.66, 8.997, 4.975], [4.137, 4.58, 2.78], [8.008, 10.255, 7.673], [9.876, 5.753, 8.129]], "Sn": [[3.996, 10.408, 2.179], [8.15, 5.953, 9.024], [1.565, 10.532, 10.076], [1.553, 9.793, 6.774], [4.259, 4.565, 4.762], [6.469, 3.752, 10.515], [1.709, 7.219, 4.735], [0.407, 2.126, 7.165], [9.368, 8.045, 0.732], [6.681, 8.772, 8.148]], "Zn": [[6.392, 9.423, 0.564], [4.646, 7.558, 2.918], [0.478, 4.324, 4.259], [2.574, 5.391, 2.103], [7.207, 1.522, 1.831], [7.386, 1.364, 8.042], [9.945, 4.71, 1.608], [9.637, 10.108, 8.58], [3.998, 9.707, 8.557], [4.312, 9.557, 5.279], [4.542, 2.953, 1.883], [3.852, 1.802, 6.842], [1.599, 7.909, 1.198], [0.981, 10.004, 3.334], [1.405, 2.404, 1.703], [5.283, 1.19, 9.926], [9.005, 6.714, 3.699], [9.597, 5.344, 6.289], [1.356, 5.439, 9.979], [9.552, 8.613, 5.734], [3.684, 6.798, 7.483], [5.787, 3.888, 7.2], [2.786, 2.554, 9.711], [7.524, 3.966, 4.066], [0.548, 7.361, 8.515], [2.154, 4.581, 6.909], [7.319, 9.816, 3.525], [9.515, 1.904, 3.324], [2.299, 1.485, 4.235], [4.114, 7.36, 10.43], [9.721, 10.665, 1.466]]}}, "run_times": ["melt and quench on the learned potential PET-MAD-S 1.6 (with VASP's single points, to correct its pressure), 6 runs (97 to 104 atoms): 2,219 to 4,641 s each on 16 vCPUs (AMD EPYC).", "r²SCAN+rVV10 relaxation in VASP, 6 runs (97 to 104 atoms): 564 to 4,989 s each on 16 vCPUs (AMD EPYC, Intel Xeon).", "r²SCAN response to a field in VASP, 4 runs (97 to 104 atoms): 1,890 to 6,787 s each on 16 vCPUs (AMD EPYC, Intel Xeon).", "r²SCAN+rVV10 force constants in VASP, 4 runs (97 to 104 atoms): 1,460 to 2,503 s each on 16 vCPUs (AMD EPYC, Intel Xeon).", "r²SCAN+rVV10 elastic constants in VASP, 6 runs (97 to 104 atoms): 1,731 to 9,981 s each on 16 vCPUs (AMD EPYC, Intel Xeon).", "HSE06 levels in VASP, 4 runs (97 to 104 atoms): 276 to 447 s each on 16 vCPUs (AMD EPYC, Intel Xeon).", "r²SCAN optical spectrum in VASP, 4 runs (97 to 104 atoms): 1,315 to 2,382 s each on 16 vCPUs (AMD EPYC, Intel Xeon)."]}